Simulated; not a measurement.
{"formula": "Rb5P4", "space_group": "C2/m", "property": "refractive index and optical absorption", "method": {"name": "r²SCAN+rVV10 by independent particles, moved to HSE06's gap, without excitons, local fields, phonons or spin–orbit coupling", "program": "dft", "known_error": "We have no test on magnets, and in our tests on 54 other crystals with direct gaps over 1.2 eV, it missed the refractive index measured below the gap by 3% on average."}, "notes": ["In a magnet one shift for all transitions is crude, and those within an ion's own shell, which colour many such crystals, are missing. Local fields, which are strong in a molecule or a molecular ion, would lower the index most along its bonds, and can halve the birefringence.", "The onsets share the error of HSE06's gap. We have no test on such magnets, and in our tests on 44 magnetic insulators of 3d metals HSE06 missed the measured gap by 0.7 eV on average.", "The remaining notes are on the crystal's structure and ground state.", "r²SCAN+rVV10 can choose the wrong magnetic order, or give one to a crystal that really has none."], "caution": "Some of these results are doubtful; see the notes after them.", "structure": {"cell": {"a": 11.541, "b": 5.387, "c": 10.31, "beta": 118.4}, "sites": [["Rb", "2a", 0, 0, 0], ["Rb", "4i", 0.1264, 0, 0.4264], ["Rb", "4i", 0.2462, 0, 0.835], ["P", "4i", 0.4129, 0, 0.3872], ["P", "4i", 0.4694, 0, 0.2129]], "relaxed_in": "r²SCAN+rVV10", "starting_structure": "a calculated one, made by putting other elements into a structure from the Materials Project or the Crystallography Open Database and relaxing it with the learned potential PET-OMat"}, "values": {"refractive_index_at_long_wavelengths": 2.82, "electronic_permittivity": 7.97, "refractive_index_at_589_nm": 2.15, "refractive_index_at_589_nm_by_polarisation": {"nearly perpendicular to the ac plane": 1.88, "nearly perpendicular to the ab plane": 1.99, "at 9° from a": 2.52}, "birefringence_at_long_wavelengths": 0.828, "birefringence_at_589_nm": 0.643, "abbe_number": null, "onset_of_direct_absorption_at_1_per_μm_eV": 0.87, "onset_above_band_gap_eV": 0.2, "onset_of_direct_absorption_at_10_per_μm_eV": 0.87, "direct_absorption_at_589_nm_per_μm": 2.3, "efficiency_of_an_ideal_solar_cell_0.5_μm_thick_by_direct_absorption_percent": 17.3}, "ground_state": {"method": "r²SCAN+rVV10", "program": "dft", "energy_above_hull_meV_per_atom": 0, "magnetic_order": "antiferromagnetic"}, "notes_on_the_results": {"notes": ["Every transition is moved up by 0.43 eV, which makes the least direct gap 0.87 eV, as in HSE06. The band gap in HSE06 is 0.66 eV, and without phonons nothing is absorbed between the two.", "The transition across r²SCAN+rVV10's least direct gap is weak: its Kane energy 2|p|²/m is 0.29 eV, as a mean over polarisations. The first transition at that point whose mean Kane energy is 1 eV or more lies 2.82 eV higher. But absorption is strong just above that gap, so the transition across the least direct gap doesn't describe the edge.", "Up to 8 eV, the mean ε₂, smoothed by 0.1 eV, has peaks of 5.4 at 1.6 eV, 6.4 at 4.3 eV and 5.7 at 6.2 eV.", "Light of 589 nm lies above the direct gap, so the index there is the real part of a complex one, which we haven't tested and which can change fast with the wavelength. The mean index rises by 0.8167 from 656 to 486 nm, for an Abbe number of 1.4, which doesn't count, since the crystal absorbs at or near those wavelengths.", "Sunlight (AM1.5G) offers 61.1 mA/cm² above the band gap of 0.66 eV, of which a film 500 nm thick on a mirror, with no reflection at its front, absorbs 48.9 by direct transitions. With only the radiative loss of a perfect absorber with that gap, a film's efficiency would be 17.3%.", "The remaining notes are on the crystal's structure and ground state.", "In r²SCAN+rVV10, a gap as narrow as this crystal's is often half the real one, or less."]}, "run_times": {"this_property": ["HSE06 single point with band energies, 2 runs (18 atoms, 18 k-points, spin-polarised): 32 s (bands at 7 k-points) and 34 s (bands at 9 k-points) on 32 vCPUs (Intel Xeon).", "r²SCAN+rVV10 single point with independent-particle optics (18 atoms, 192 k-points, 96-point k-mesh for the optics, 163 bands, k·p interpolation between the k-points, spin-polarised): 99 s on 16 vCPUs (Intel Xeon).", "r²SCAN+rVV10 single point with independent-particle optics (18 atoms, 192 k-points, 1 k-point for the optics, 24 empty bands, spin-polarised): 3.0 min on 16 vCPUs (Intel Xeon).", "Together these used 1.8 vCPU-hours."]}}